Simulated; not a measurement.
{"formula": "La2RuPd3Ge4", "space_group": "P-4m2", "property": "orbital make-up of the electronic states", "method": {"name": "r²SCAN, with Löwdin's projections of the states", "program": "our DFT code", "known_error": "In our tests on 61 crystals, our DFT code and VASP agreed within 0.05 eV on a centre and 1 point on a share nine times in ten, but another choice of orbitals often changes a share by 10 to 60% of itself, and typically moves a centre by 0.1 eV, or by 0.3 for an early metal's d and 0.7 for a metal's p."}, "notes": ["Our DFT code projects the states on free atoms' orbitals, made orthogonal by Löwdin's method, and our own script averages over energy, so counts and shares are approximate.", "A shell's centre is the mean energy of the middle 80% of its filled states, over all its element's atoms, and its marks are the means around their 10% and 90% points. Its count includes its share of the bonds, so a formally empty shell has one too.", "Energies are from the Fermi level, and states are counted down to −12 eV, or −17 for La 5d, Ge 4s and Ge 4p. A shell may have gaps between its marks, so its centre is a mean and needn't be a level. Weight in a distant band can pull a mark far out, and the centre too.", "Densities of states are of both spins, and are converged to about 5%, except beside narrow peaks and in dips. Those at the Fermi level are averaged over about 0.1 eV, so beside a steep edge they take in its tail.", "The rest of the states lies in shells that aren't named, such as most elements' outer s, or in no orbital, as between the atoms. Most metals' empty p shells aren't projected on, so their neighbours' counts and shares take in part of that weight.", "The d shell of La is wide enough to take in part of the neighbours' states, so its weight in the filled states and at the Fermi level can be too high.", "The f shell of La is empty in the free atom, so its count is mixed in from other states, and its weight in the filled states and at the Fermi level depends much on the projection."], "values": {"filled_shells": {"La 5d": {"electrons_per_atom": 2.1, "centre_eV": -2.66, "lower_mark_eV": -7.8, "upper_mark_eV": -0.4}, "La 4f": {"electrons_per_atom": 0.2, "centre_eV": -2.0, "lower_mark_eV": -5.3, "upper_mark_eV": -0.3}, "Ru 4d": {"electrons_per_atom": 7.4, "centre_eV": -2.29, "lower_mark_eV": -4.6, "upper_mark_eV": -0.9}, "Pd 4d": {"electrons_per_atom": 9.2, "centre_eV": -3.87, "lower_mark_eV": -5.3, "upper_mark_eV": -2.2}, "Ge 4s": {"electrons_per_atom": 1.4, "centre_eV": -8.91, "lower_mark_eV": -10.4, "upper_mark_eV": -3.1}, "Ge 4p": {"electrons_per_atom": 2.7, "centre_eV": -3.3, "lower_mark_eV": -5.8, "upper_mark_eV": -0.7}}, "states_at_the_fermi_level_per_eV_per_atom": 0.41, "mean_states_per_eV_per_atom_in_ranges_from_the_fermi_level": {"−1.5 to 0 eV": 0.55, "−0.3 to 0 eV": 0.4, "0 to 0.3 eV": 0.51, "0 to 1.5 eV": 0.51}, "shares_at_the_fermi_level_percent": {"La 5d": 28, "Ge 4p": 28, "Ru 4d": 17, "Pd 4d": 14, "Ge 4s": 4, "La 4f": 3, "the rest": 5}, "states_at_the_fermi_level_per_eV_per_atom_of_its_element": {"La 5d": 0.59, "La 4f": 0.064, "Ru 4d": 0.72, "Pd 4d": 0.19, "Ge 4s": 0.042, "Ge 4p": 0.29}}, "structure": {"cell": {"a": 4.295, "c": 10.386}, "sites": [["La", "2g", 0, 0.5, 0.2552], ["Ru", "1a", 0, 0, 0], ["Pd", "1b", 0.5, 0.5, 0], ["Pd", "2g", 0, 0.5, 0.6303], ["Ge", "1c", 0.5, 0.5, 0.5], ["Ge", "1d", 0, 0, 0.5], ["Ge", "2g", 0, 0.5, 0.8742]], "relaxed_in": "r²SCAN", "starting_structure": "a calculated one from the Alexandria database"}, "ground_state": {"method": "r²SCAN", "program": "our DFT code", "energy_above_hull_meV_per_atom": 19, "magnetic_order": "none"}, "notes_on_the_results": {"notes": ["Within 1.5 eV of the Fermi level the density of states, per eV and atom and averaged over about 0.1 eV, is highest (0.76) at −1.40 eV. Within 1.5 eV of the Fermi level it is lowest (0.33) at the upper end of that range."]}, "run_times": {"this_property": ["Our DFT code, r²SCAN single point with density of states (10 atoms, 256 k-points, 1,575-point k-mesh for the density of states): 21 s on 16 vCPUs (AMD EPYC)."]}}